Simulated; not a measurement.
{"material": "amorphous SiTiO₄ on InGaP₂", "family": "amorphous insulators on silicon, germanium and other cubic channels", "design": {"channel": "InGaP2", "host": "Si", "guest": "Ti", "share": 0.5, "nitrogen": 0}, "what": "one periodic stack of amorphous SiTiO₄ and InGaP₂(001), with two interfaces", "formula": "Ga24In24Ti23O104P40Si23", "method": "A stack is periodic, with two abrupt interfaces on InGaP₂(001), and has no native oxide, interlayer, hydrogen or fixed charge. Both of the channel's faces end in Ga and In. The insulator has just enough extra anions to take the electrons of the faces' cut bonds. The channel is an unstrained, ordered cell of eight atoms, and not a random alloy. The insulator was melted and quenched between the faces by the learned potential PET-MAD, with every mass set to 25 u, under restraints that keep the channel whole, its back bonds free of anions, the anions apart and the film unpolarised. Then r²SCAN relaxed it for up to about eight steps at one k-point, with the channel's inner planes held, and lined up the two sides by the potentials at their atoms. The insulator's edges are medians over 6 cells of the glass alone, which PET-MAD quenched and r²SCAN relaxed. They are from PBE0 with 1/ε∞ of exact exchange, in one snapshot of PET-MAD's zero-point and 300 K vibrations. The channel's edges are HSE06's at r²SCAN's lattice, with the valence edge raised as spin–orbit coupling raises r²SCAN's. The code is our DFT code, but for the channel's lattice and spin–orbit shift and the glass's ε∞, which are VASP's.", "check_against_measurements": {"summary": "This method failed its check, against internal photoemission from one group on 12 channels and photoemission from seven groups on silicon. Between channels, a change in the insulator's conduction edge over the channel's valence edge was 0.68 eV off (root mean square), where 0.5 was allowed and predicting no change gives 0.70. A change of insulator was 0.69 eV off for electrons, against 0.64, and 0.87 for holes, against 0.92. Without silica, both were about twice as far off as predicting no change. Against internal photoemission, the conduction edges of insulators other than silica lay 0.5 eV too low on silicon, on average, and 0.5 eV too high on germanium. Barriers for holes were 0.7 eV too high on average, and Al₂O₃'s and HfO₂'s on silicon 0.9 to 2.3 eV too high. Nine of the alloy channels weren't compared, SiGe among them. The channel's gap, which the barrier for electrons subtracts, is unchecked, as are the density, the permittivity and the bonds.", "properties": {}}, "caveats": ["The potential feels no long-range field, and it sets where the ions near the interface end up, and so the interface's dipole. Melting eight pairs again in r²SCAN moved their mean barriers by up to 0.7 eV, and the standard errors leave that out.", "A stack has a gap if r²SCAN gives it over 0.3 eV at its one k-point. The others are averaged in, and the mean is unsound if they are the majority.", "By our own rule, a cell is partly crystallised if its cations' strongest Bragg peak is over half a perfect crystal's. Glassy ones have 0.15 to 0.4 of it, and some lie between.", "The hybrid's gaps of these glasses can miss those of real films by about 2 eV either way. Silica's is 9.9 eV against a measured 8.9 (Afanas'ev and Stesmans, 2000)."], "this_stack": {"electron_barrier_ev": 1.328, "hole_barrier_ev": 3.512, "r2scan_gap_at_one_k_point_ev": 1.503}, "mean_of_all_stacks": {"electron_barrier_ev": 1.81, "hole_barrier_ev": 3.028, "percent_with_a_gap": 100.0}, "partly_crystallised": false, "strongest_bragg_peak_of_the_cations": 0.192, "mean_atom_of_the_channel_faces": {"bonds_to_insulator_anions": 2.188, "bonds_to_insulator_cations": 0.062, "bonds_along_the_face": 0.0, "share_with_under_four_bonds": 0.062}, "largest_force_left_ev_angstrom": 0.104, "quench_ps": 13.8, "structure_from_learned_potential": {"lattice_angstrom": [[11.355, 0.0, 0.0], [0.0, 11.355, 0.0], [0.0, 0.0, 31.883]], "sites_fractional": [["Ga", 0.0141, 0.9814, 0.4388], ["In", 0.2393, 0.2526, 0.4506], ["Ga", 0.0091, 0.5114, 0.437], ["In", 0.2811, 0.7735, 0.4483], ["Ga", 0.5157, 0.9811, 0.4373], ["In", 0.7799, 0.2795, 0.4448], ["Ga", 0.4814, 0.466, 0.4414], ["In", 0.7849, 0.7707, 0.4561], ["P", 0.1201, 0.3729, 0.3982], ["P", 0.3815, 0.1219, 0.4052], ["P", 0.1301, 0.8637, 0.3957], ["P", 0.3889, 0.6238, 0.4031], ["P", 0.6153, 0.3626, 0.3985], ["P", 0.8932, 0.1245, 0.4033], ["P", 0.6329, 0.8579, 0.3979], ["P", 0.8789, 0.632, 0.4004], ["Ga", 0.0011, 0.2491, 0.3558], ["In", 0.254, 0.0047, 0.3552], ["Ga", 0.9998, 0.7475, 0.3551], ["In", 0.2533, 0.5045, 0.3561], ["Ga", 0.4968, 0.2419, 0.3564], ["In", 0.7522, 0.0028, 0.3569], ["Ga", 0.5038, 0.7477, 0.3562], ["In", 0.7461, 0.5006, 0.3564], ["P", 0.1144, 0.125, 0.3116], ["P", 0.3856, 0.375, 0.3116], ["P", 0.1144, 0.625, 0.3116], ["P", 0.3856, 0.875, 0.3116], ["P", 0.6144, 0.125, 0.3116], ["P", 0.8856, 0.375, 0.3116], ["P", 0.6144, 0.625, 0.3116], ["P", 0.8856, 0.875, 0.3116], ["Ga", 0.0, 0.0, 0.2671], ["In", 0.25, 0.25, 0.2671], ["Ga", 0.0, 0.5, 0.2671], ["In", 0.25, 0.75, 0.2671], ["Ga", 0.5, 0.0, 0.2671], ["In", 0.75, 0.25, 0.2671], ["Ga", 0.5, 0.5, 0.2671], ["In", 0.75, 0.75, 0.2671], ["P", 0.1144, 0.375, 0.2226], ["P", 0.3856, 0.125, 0.2226], ["P", 0.1144, 0.875, 0.2226], ["P", 0.3856, 0.625, 0.2226], ["P", 0.6144, 0.375, 0.2226], ["P", 0.8856, 0.125, 0.2226], ["P", 0.6144, 0.875, 0.2226], ["P", 0.8856, 0.625, 0.2226], ["Ga", 0.0, 0.25, 0.1781], ["In", 0.25, 0.0, 0.1781], ["Ga", 0.0, 0.75, 0.1781], ["In", 0.25, 0.5, 0.1781], ["Ga", 0.5, 0.25, 0.1781], ["In", 0.75, 0.0, 0.1781], ["Ga", 0.5, 0.75, 0.1781], ["In", 0.75, 0.5, 0.1781], ["P", 0.1144, 0.125, 0.1336], ["P", 0.3856, 0.375, 0.1336], ["P", 0.1144, 0.625, 0.1336], ["P", 0.3856, 0.875, 0.1336], ["P", 0.6144, 0.125, 0.1336], ["P", 0.8856, 0.375, 0.1336], ["P", 0.6144, 0.625, 0.1336], ["P", 0.8856, 0.875, 0.1336], ["Ga", 0.9952, 0.0066, 0.0884], ["In", 0.2556, 0.2433, 0.087], ["Ga", 0.0044, 0.4984, 0.0918], ["In", 0.2447, 0.7544, 0.089], ["Ga", 0.4948, 0.0065, 0.0873], ["In", 0.7379, 0.2606, 0.0898], ["Ga", 0.4997, 0.5043, 0.0886], ["In", 0.7444, 0.7557, 0.0904], ["P", 0.1225, 0.3843, 0.0453], ["P", 0.377, 0.1156, 0.038], ["P", 0.1173, 0.8882, 0.0442], ["P", 0.3822, 0.6286, 0.046], ["P", 0.6205, 0.3915, 0.0403], ["P", 0.8642, 0.1279, 0.047], ["P", 0.6168, 0.8849, 0.0464], ["P", 0.8829, 0.6201, 0.0533], ["Ga", 0.9799, 0.2708, 0.0126], ["In", 0.2453, 0.9491, 0.9802], ["Ga", 0.9934, 0.7498, 0.0134], ["In", 0.2812, 0.4808, 0.9992], ["Ga", 0.5097, 0.2432, 0.0047], ["In", 0.7477, 0.9967, 0.995], ["Ga", 0.4832, 0.7781, 0.0049], ["In", 0.769, 0.5211, 0.9964], ["Si", 0.554, 0.5531, 0.525], ["Si", 0.5576, 0.9959, 0.5828], ["Ti", 0.8327, 0.5867, 0.5528], ["Si", 0.5932, 0.775, 0.8507], ["O", 0.8832, 0.8123, 0.8993], ["Ti", 0.0526, 0.2612, 0.7509], ["O", 0.1249, 0.6041, 0.7831], ["O", 0.3486, 0.049, 0.7451], ["Ti", 0.3192, 0.3955, 0.5327], ["Si", 0.3664, 0.1385, 0.5538], ["Ti", 0.0833, 0.7891, 0.8512], ["O", 0.6686, 0.467, 0.665], ["O", 0.4514, 0.1694, 0.5139], ["O", 0.0462, 0.1649, 0.8455], ["O", 0.4584, 0.8233, 0.8508], ["O", 0.1811, 0.845, 0.4994], ["O", 0.7124, 0.7229, 0.6624], ["O", 0.589, 0.5278, 0.4768], ["Si", 0.7063, 0.9299, 0.741], ["O", 0.5089, 0.8867, 0.5555], ["O", 0.1961, 0.2308, 0.7683], ["O", 0.9153, 0.6332, 0.7535], ["O", 0.0893, 0.1513, 0.6092], ["O", 0.7869, 0.6433, 0.9498], ["O", 0.7888, 0.8271, 0.7605], ["O", 0.6302, 0.0713, 0.4622], ["Ti", 0.9963, 0.3489, 0.5195], ["Si", 0.4635, 0.382, 0.9221], ["O", 0.0664, 0.5009, 0.7094], ["Ti", 0.8064, 0.9569, 0.8889], ["Si", 0.6381, 0.5572, 0.7904], ["Si", 0.036, 0.8428, 0.685], ["Ti", 0.3281, 0.6921, 0.6708], ["Ti", 0.4363, 0.9289, 0.7177], ["Ti", 0.8783, 0.4209, 0.8304], ["O", 0.528, 0.2625, 0.9076], ["O", 0.9076, 0.602, 0.6641], ["Ti", 0.2759, 0.6655, 0.7794], ["O", 0.5825, 0.8687, 0.7285], ["O", 0.9525, 0.1527, 0.7725], ["O", 0.4744, 0.6322, 0.6683], ["Si", 0.9211, 0.1484, 0.822], ["O", 0.4406, 0.8673, 0.4752], ["O", 0.04, 0.6502, 0.971], ["Si", 0.0246, 0.5424, 0.7561], ["Ti", 0.1266, 0.1204, 0.6631], ["O", 0.6085, 0.224, 0.819], ["O", 0.0078, 0.8416, 0.7348], ["O", 0.6797, 0.0302, 0.776], ["O", 0.2692, 0.0436, 0.5377], ["O", 0.4145, 0.6495, 0.9034], ["O", 0.646, 0.5869, 0.7413], ["O", 0.104, 0.9618, 0.6734], ["Si", 0.1768, 0.605, 0.5885], ["O", 0.8932, 0.3832, 0.974], ["O", 0.6623, 0.808, 0.5], ["O", 0.6261, 0.1557, 0.9705], ["Ti", 0.4021, 0.1758, 0.7054], ["O", 0.9627, 0.7818, 0.8138], ["O", 0.6528, 0.0719, 0.5557], ["O", 0.5638, 0.4857, 0.9234], ["O", 0.4965, 0.0609, 0.6889], ["O", 0.3787, 0.8138, 0.7665], ["O", 0.48, 0.6781, 0.525], ["Ti", 0.6224, 0.6074, 0.6855], ["Si", 0.025, 0.1226, 0.9384], ["O", 0.7186, 0.893, 0.9394], ["O", 0.2726, 0.1673, 0.6719], ["O", 0.6024, 0.6783, 0.8133], ["O", 0.465, 0.455, 0.5439], ["O", 0.4379, 0.2523, 0.7654], ["O", 0.9472, 0.8609, 0.4715], ["O", 0.996, 0.2534, 0.9192], ["Si", 0.0473, 0.5851, 0.668], ["O", 0.2749, 0.6742, 0.6156], ["O", 0.7043, 0.2032, 0.6548], ["O", 0.0907, 0.687, 0.5587], ["O", 0.1918, 0.8078, 0.9442], ["O", 0.9367, 0.4623, 0.5542], ["O", 0.6693, 0.0849, 0.8897], ["Ti", 0.9757, 0.0928, 0.576], ["O", 0.6288, 0.7022, 0.8926], ["O", 0.1268, 0.0619, 0.4726], ["O", 0.6768, 0.8915, 0.8487], ["O", 0.2355, 0.5616, 0.9438], ["O", 0.095, 0.6271, 0.4695], ["O", 0.7047, 0.2802, 0.5024], ["Si", 0.5275, 0.8094, 0.5135], ["O", 0.8503, 0.0375, 0.8395], ["O", 0.1573, 0.0782, 0.9234], ["O", 0.657, 0.3075, 0.7416], ["O", 0.5504, 0.4444, 0.7969], ["Si", 0.8154, 0.7797, 0.944], ["O", 0.883, 0.6687, 0.5068], ["O", 0.6775, 0.5559, 0.5508], ["O", 0.8784, 0.8371, 0.9861], ["O", 0.3569, 0.4196, 0.8915], ["Ti", 0.3259, 0.1531, 0.7973], ["O", 0.3291, 0.5773, 0.8235], ["O", 0.4639, 0.0365, 0.818], ["O", 0.7584, 0.2844, 0.9184], ["O", 0.3542, 0.8464, 0.6793], ["O", 0.153, 0.3309, 0.5049], ["Si", 0.8872, 0.3433, 0.924], ["O", 0.1087, 0.7168, 0.6766], ["O", 0.2955, 0.6291, 0.7243], ["Ti", 0.6346, 0.3203, 0.6844], ["Ti", 0.3595, 0.893, 0.8142], ["Si", 0.1595, 0.9836, 0.5145], ["Si", 0.1466, 0.6766, 0.9394], ["O", 0.9087, 0.0438, 0.9264], ["Si", 0.6479, 0.1947, 0.921], ["Ti", 0.6135, 0.1555, 0.5093], ["O", 0.4133, 0.8953, 0.9772], ["O", 0.1013, 0.5346, 0.6253], ["Ti", 0.62, 0.0641, 0.827], ["O", 0.9879, 0.4168, 0.7801], ["O", 0.4795, 0.3042, 0.6823], ["Ti", 0.3006, 0.5668, 0.8803], ["O", 0.3597, 0.3905, 0.4717], ["O", 0.288, 0.1964, 0.8497], ["O", 0.8445, 0.6962, 0.5934], ["O", 0.9037, 0.4417, 0.8869], ["O", 0.2406, 0.0127, 0.8156], ["O", 0.0429, 0.2217, 0.6971], ["Si", 0.5654, 0.3083, 0.7808], ["O", 0.9438, 0.2084, 0.5377], ["O", 0.8649, 0.0502, 0.613], ["Ti", 0.0398, 0.734, 0.5061], ["O", 0.7626, 0.511, 0.812], ["O", 0.1343, 0.656, 0.8869], ["O", 0.7697, 0.9924, 0.7014], ["O", 0.2319, 0.5079, 0.5572], ["O", 0.4425, 0.08, 0.5913], ["O", 0.6255, 0.9599, 0.6251], ["O", 0.0932, 0.9318, 0.8679], ["O", 0.0501, 0.1432, 0.9873], ["O", 0.9186, 0.8306, 0.6564], ["Ti", 0.171, 0.0841, 0.8632], ["Si", 0.9178, 0.7737, 0.7663], ["Ti", 0.7401, 0.0496, 0.6493], ["O", 0.5565, 0.6679, 0.9721], ["Si", 0.842, 0.7157, 0.6432], ["O", 0.0482, 0.9734, 0.5463], ["O", 0.4122, 0.3555, 0.9703], ["O", 0.845, 0.2699, 0.8298], ["Si", 0.5452, 0.6295, 0.9243], ["O", 0.3102, 0.2645, 0.566], ["O", 0.9255, 0.3941, 0.4688], ["O", 0.2228, 0.7875, 0.821]]}, "structure_after_r2scan": {"lattice_angstrom": [[11.355, 0.0, 0.0], [0.0, 11.355, 0.0], [0.0, 0.0, 31.883]], "sites_fractional": [["Ga", 0.0144, 0.983, 0.439], ["In", 0.2378, 0.2527, 0.4514], ["Ga", 0.0105, 0.512, 0.4373], ["In", 0.279, 0.7751, 0.4485], ["Ga", 0.5151, 0.9831, 0.437], ["In", 0.7795, 0.2813, 0.4451], ["Ga", 0.4805, 0.4676, 0.4412], ["In", 0.7837, 0.7744, 0.456], ["P", 0.1204, 0.3728, 0.3985], ["P", 0.3812, 0.1235, 0.4056], ["P", 0.1301, 0.8642, 0.3959], ["P", 0.3884, 0.6257, 0.4034], ["P", 0.6145, 0.3622, 0.3986], ["P", 0.8933, 0.1263, 0.4037], ["P", 0.6324, 0.8583, 0.3979], ["P", 0.8791, 0.6331, 0.4012], ["Ga", 0.0013, 0.2495, 0.3557], ["In", 0.2545, 0.0053, 0.3554], ["Ga", 0.9998, 0.7473, 0.3552], ["In", 0.2538, 0.5049, 0.3563], ["Ga", 0.4964, 0.2418, 0.3562], ["In", 0.7529, 0.0037, 0.3571], ["Ga", 0.5034, 0.7479, 0.3559], ["In", 0.7466, 0.501, 0.3568], ["P", 0.1144, 0.125, 0.3116], ["P", 0.3856, 0.375, 0.3116], ["P", 0.1144, 0.625, 0.3116], ["P", 0.3856, 0.875, 0.3116], ["P", 0.6144, 0.125, 0.3116], ["P", 0.8856, 0.375, 0.3116], ["P", 0.6144, 0.625, 0.3116], ["P", 0.8856, 0.875, 0.3116], ["Ga", 0.0, 0.0, 0.2671], ["In", 0.25, 0.25, 0.2671], ["Ga", 0.0, 0.5, 0.2671], ["In", 0.25, 0.75, 0.2671], ["Ga", 0.5, 0.0, 0.2671], ["In", 0.75, 0.25, 0.2671], ["Ga", 0.5, 0.5, 0.2671], ["In", 0.75, 0.75, 0.2671], ["P", 0.1144, 0.375, 0.2226], ["P", 0.3856, 0.125, 0.2226], ["P", 0.1144, 0.875, 0.2226], ["P", 0.3856, 0.625, 0.2226], ["P", 0.6144, 0.375, 0.2226], ["P", 0.8856, 0.125, 0.2226], ["P", 0.6144, 0.875, 0.2226], ["P", 0.8856, 0.625, 0.2226], ["Ga", 0.0, 0.25, 0.1781], ["In", 0.25, 0.0, 0.1781], ["Ga", 0.0, 0.75, 0.1781], ["In", 0.25, 0.5, 0.1781], ["Ga", 0.5, 0.25, 0.1781], ["In", 0.75, 0.0, 0.1781], ["Ga", 0.5, 0.75, 0.1781], ["In", 0.75, 0.5, 0.1781], ["P", 0.1144, 0.125, 0.1336], ["P", 0.3856, 0.375, 0.1336], ["P", 0.1144, 0.625, 0.1336], ["P", 0.3856, 0.875, 0.1336], ["P", 0.6144, 0.125, 0.1336], ["P", 0.8856, 0.375, 0.1336], ["P", 0.6144, 0.625, 0.1336], ["P", 0.8856, 0.875, 0.1336], ["Ga", 0.9942, 0.0069, 0.0885], ["In", 0.2551, 0.2435, 0.0868], ["Ga", 0.0049, 0.4977, 0.0917], ["In", 0.2433, 0.7553, 0.0892], ["Ga", 0.4941, 0.006, 0.0876], ["In", 0.7377, 0.2607, 0.0899], ["Ga", 0.4983, 0.5043, 0.0887], ["In", 0.7459, 0.7542, 0.0907], ["P", 0.1202, 0.3822, 0.0444], ["P", 0.375, 0.1133, 0.0375], ["P", 0.1149, 0.8877, 0.0438], ["P", 0.3784, 0.6267, 0.0459], ["P", 0.6186, 0.3907, 0.0403], ["P", 0.8615, 0.1256, 0.0466], ["P", 0.6138, 0.8808, 0.0469], ["P", 0.8834, 0.6184, 0.0528], ["Ga", 0.9775, 0.2668, 0.0122], ["In", 0.2472, 0.9474, 0.9817], ["Ga", 0.9918, 0.7492, 0.0126], ["In", 0.2791, 0.4784, 0.9985], ["Ga", 0.5082, 0.2423, 0.005], ["In", 0.7402, 0.9948, 0.996], ["Ga", 0.4802, 0.7739, 0.0054], ["In", 0.767, 0.518, 0.9967], ["Si", 0.5548, 0.5553, 0.5245], ["Si", 0.5557, 0.9983, 0.5821], ["Ti", 0.8335, 0.5892, 0.5529], ["Si", 0.5914, 0.7705, 0.8511], ["O", 0.878, 0.81, 0.8997], ["Ti", 0.0532, 0.2556, 0.7509], ["O", 0.1282, 0.5984, 0.7819], ["O", 0.3514, 0.0445, 0.7453], ["Ti", 0.3204, 0.3982, 0.532], ["Si", 0.3652, 0.1428, 0.554], ["Ti", 0.0862, 0.7843, 0.8488], ["O", 0.6715, 0.4655, 0.6652], ["O", 0.4489, 0.1728, 0.5137], ["O", 0.0436, 0.159, 0.8447], ["O", 0.4562, 0.8182, 0.8507], ["O", 0.1804, 0.8487, 0.5001], ["O", 0.7181, 0.7201, 0.6644], ["O", 0.5894, 0.5298, 0.4763], ["Si", 0.7073, 0.9222, 0.7396], ["O", 0.5058, 0.8891, 0.5552], ["O", 0.1964, 0.2251, 0.7686], ["O", 0.9185, 0.6271, 0.7517], ["O", 0.0927, 0.1497, 0.6099], ["O", 0.7818, 0.6426, 0.9506], ["O", 0.7904, 0.82, 0.7591], ["O", 0.6286, 0.0755, 0.4618], ["Ti", 0.9962, 0.3509, 0.5201], ["Si", 0.4628, 0.3785, 0.922], ["O", 0.0709, 0.4969, 0.7079], ["Ti", 0.805, 0.9543, 0.8894], ["Si", 0.6376, 0.5521, 0.7911], ["Si", 0.0406, 0.8395, 0.6856], ["Ti", 0.3316, 0.6911, 0.6698], ["Ti", 0.439, 0.9241, 0.7176], ["Ti", 0.8811, 0.4204, 0.8299], ["O", 0.527, 0.2595, 0.907], ["O", 0.9128, 0.5986, 0.6622], ["Ti", 0.2791, 0.6613, 0.7787], ["O", 0.5846, 0.8599, 0.7262], ["O", 0.9507, 0.1477, 0.7716], ["O", 0.4776, 0.6311, 0.6668], ["Si", 0.9181, 0.1454, 0.8211], ["O", 0.4399, 0.8689, 0.4748], ["O", 0.0371, 0.6536, 0.9688], ["Si", 0.0281, 0.5365, 0.7547], ["Ti", 0.1311, 0.1168, 0.6634], ["O", 0.6156, 0.2173, 0.8191], ["O", 0.0116, 0.8369, 0.7354], ["O", 0.6765, 0.0204, 0.7749], ["O", 0.2676, 0.0481, 0.5381], ["O", 0.4137, 0.6446, 0.9028], ["O", 0.6406, 0.5812, 0.7419], ["O", 0.1095, 0.9584, 0.6745], ["Si", 0.179, 0.6083, 0.5873], ["O", 0.8901, 0.3804, 0.9733], ["O", 0.6618, 0.8129, 0.5002], ["O", 0.6252, 0.1545, 0.9705], ["Ti", 0.4065, 0.171, 0.7062], ["O", 0.9612, 0.7726, 0.8133], ["O", 0.6511, 0.0739, 0.5552], ["O", 0.5634, 0.482, 0.923], ["O", 0.502, 0.0574, 0.6897], ["O", 0.384, 0.812, 0.7659], ["O", 0.4805, 0.68, 0.5243], ["Ti", 0.6241, 0.6049, 0.6858], ["Si", 0.0243, 0.1214, 0.9373], ["O", 0.7157, 0.8925, 0.9393], ["O", 0.2778, 0.1618, 0.6721], ["O", 0.601, 0.6728, 0.8141], ["O", 0.4667, 0.4564, 0.5435], ["O", 0.4425, 0.246, 0.7665], ["O", 0.9469, 0.8631, 0.4719], ["O", 0.9954, 0.2524, 0.9183], ["Si", 0.0524, 0.5824, 0.6669], ["O", 0.2776, 0.677, 0.6147], ["O", 0.7065, 0.2014, 0.6554], ["O", 0.0894, 0.6905, 0.5593], ["O", 0.1957, 0.8076, 0.9438], ["O", 0.9383, 0.4657, 0.5547], ["O", 0.6669, 0.08, 0.8901], ["Ti", 0.9762, 0.0949, 0.5769], ["O", 0.6267, 0.6998, 0.8933], ["O", 0.1269, 0.0651, 0.4727], ["O", 0.675, 0.8867, 0.8485], ["O", 0.2337, 0.5609, 0.9431], ["O", 0.0952, 0.6292, 0.4701], ["O", 0.7035, 0.2837, 0.5027], ["Si", 0.5265, 0.8121, 0.5131], ["O", 0.842, 0.0377, 0.8383], ["O", 0.1553, 0.0753, 0.9219], ["O", 0.6608, 0.305, 0.7424], ["O", 0.5531, 0.4376, 0.7989], ["Si", 0.8116, 0.7786, 0.9448], ["O", 0.8825, 0.6717, 0.5072], ["O", 0.678, 0.5586, 0.5504], ["O", 0.8742, 0.8371, 0.9866], ["O", 0.3557, 0.4157, 0.8913], ["Ti", 0.3264, 0.1498, 0.7978], ["O", 0.3304, 0.5745, 0.823], ["O", 0.4654, 0.0331, 0.8182], ["O", 0.7578, 0.2801, 0.9173], ["O", 0.3548, 0.8456, 0.6787], ["O", 0.152, 0.3319, 0.5057], ["Si", 0.8854, 0.3408, 0.9235], ["O", 0.1131, 0.7137, 0.6767], ["O", 0.3005, 0.6274, 0.7234], ["Ti", 0.6375, 0.319, 0.6852], ["Ti", 0.3626, 0.8918, 0.8133], ["Si", 0.1588, 0.9871, 0.5147], ["Si", 0.147, 0.6778, 0.9385], ["O", 0.9093, 0.042, 0.9247], ["Si", 0.6463, 0.1914, 0.9209], ["Ti", 0.6119, 0.1592, 0.5089], ["O", 0.4149, 0.8933, 0.9775], ["O", 0.1084, 0.5335, 0.6243], ["Ti", 0.6238, 0.0571, 0.8267], ["O", 0.9913, 0.4117, 0.779], ["O", 0.4829, 0.3018, 0.6839], ["Ti", 0.3, 0.5623, 0.8801], ["O", 0.358, 0.3923, 0.4718], ["O", 0.2875, 0.1918, 0.85], ["O", 0.8425, 0.6998, 0.5935], ["O", 0.9022, 0.4401, 0.8865], ["O", 0.2414, 0.0089, 0.815], ["O", 0.0464, 0.2179, 0.697], ["Si", 0.5698, 0.3027, 0.7817], ["O", 0.9425, 0.211, 0.5392], ["O", 0.8659, 0.0477, 0.6135], ["Ti", 0.0389, 0.7365, 0.506], ["O", 0.7657, 0.5097, 0.8108], ["O", 0.1364, 0.6566, 0.8858], ["O", 0.7713, 0.9868, 0.7005], ["O", 0.2337, 0.5147, 0.5548], ["O", 0.4417, 0.0831, 0.5912], ["O", 0.6232, 0.9611, 0.6245], ["O", 0.0901, 0.9275, 0.8659], ["O", 0.0495, 0.1412, 0.9862], ["O", 0.9237, 0.8279, 0.6568], ["Ti", 0.1692, 0.0791, 0.8627], ["Si", 0.9193, 0.7668, 0.7653], ["Ti", 0.7396, 0.0475, 0.6491], ["O", 0.5524, 0.6626, 0.9724], ["Si", 0.8457, 0.714, 0.6434], ["O", 0.0468, 0.9775, 0.5464], ["O", 0.4118, 0.3537, 0.97], ["O", 0.8475, 0.2704, 0.8286], ["Si", 0.5438, 0.6253, 0.9246], ["O", 0.3098, 0.2689, 0.5665], ["O", 0.9264, 0.3946, 0.4694], ["O", 0.2228, 0.7856, 0.8178]]}, "definitions": "The barrier for holes is the channel's valence edge less the insulator's, and that for electrons is the insulator's conduction edge less the channel's. By our own rule, the glass's valence edge passes over one filled level for every 20 anions, which in oxides usually puts it 0.2 to 0.7 eV under the highest, and with nitrogen can put it further. Its conduction edge passes over up to as many empty levels that are spread over fewer than ten atoms.", "run_times": ["r²SCAN and HSE06 on the channel's crystal in our DFT code (8 atoms): 85 s on 16 vCPUs (Intel Xeon).", "melt, quench and vibrations of the glass with PET-MAD, 6 runs (108 atoms): 1,523 to 1,794 s each on 4 vCPUs (AMD EPYC).", "r²SCAN relaxation of the glass in our DFT code, 6 runs (108 atoms): 120 to 545 s each on 16 vCPUs (AMD EPYC, Intel Xeon).", "levels of the glass in our DFT code, once with HSE06 and twice with dielectric-dependent PBE0, 6 runs (108 atoms): 301 to 599 s each on 16 vCPUs (AMD EPYC, Intel Xeon).", "melt and quench of the insulator on the channel with PET-MAD, 10 runs (238 atoms): 766 to 1,601 s each on 16 vCPUs (AMD EPYC, Intel Xeon).", "r²SCAN relaxation of the stack in our DFT code, 10 runs (238 atoms): 201 to 669 s each on 16 vCPUs (AMD EPYC, Intel Xeon)."]}